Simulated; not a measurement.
{"formula": "AgPdZr2F11", "space_group": "C2/m", "property": "orbital make-up of the electronic states", "method": {"name": "r²SCAN, with Löwdin's projections of the states", "program": "our DFT code", "known_error": "In our tests on 61 crystals, our DFT code and VASP agreed within 0.05 eV on a centre and 1 point on a share nine times in ten, but another choice of orbitals often changes a share by 10 to 60% of itself, and typically moves a centre by 0.1 eV, or by 0.3 for an early metal's d and 0.7 for a metal's p."}, "notes": ["Our DFT code projects the states on free atoms' orbitals, made orthogonal by Löwdin's method, and our own script averages over energy, so counts and shares are approximate.", "A shell's centre is the mean energy of the middle 80% of its filled states, over all its element's atoms, and its marks are the means around their 10% and 90% points. Its count includes its share of the bonds, so a formally empty shell has one too.", "What a shell has below the lowest energy that is counted, as in the 2s bands of N, O and F, is left out, so its count can be short.", "Energies are from the valence-band top, and states are counted down to −12 eV. A shell may have gaps between its marks, so its centre is a mean and needn't be a level. Weight in a distant band can pull a mark far out, and the centre too.", "The shares of the highest filled and the lowest empty state are means over any states that are degenerate with them. Those within 0.3 eV can differ, since a flatter band nearby can outweigh that state.", "The rest of the states lies in shells that aren't named, such as most elements' outer s, or in no orbital, as between the atoms. Most metals' empty p shells aren't projected on, so their neighbours' counts and shares take in part of that weight.", "The remaining notes are on the crystal's structure and ground state.", "r²SCAN can choose the wrong magnetic order, or give one to a crystal that really has none."], "caution": "The crystal's structure or ground state is in some doubt; see the notes after the results.", "values": {"filled_shells": {"Ag 4d": {"electrons_per_atom": 9.9, "centre_eV": -0.75, "lower_mark_eV": -1.9, "upper_mark_eV": -0.1}, "Pd 4d": {"electrons_per_atom": 8.2, "centre_eV": -2.41, "lower_mark_eV": -5.8, "upper_mark_eV": -1.4}, "Zr 4d": {"electrons_per_atom": 1.5, "centre_eV": -5.76, "lower_mark_eV": -6.9, "upper_mark_eV": -3.8}, "F 2p": {"electrons_per_atom": 5.6, "centre_eV": -4.66, "lower_mark_eV": -6.4, "upper_mark_eV": -3.4}}, "shares_within_0.3_eV_of_the_valence_band_top_percent": {"Ag 4d": 85, "F 2p": 12, "Zr 4d": 1, "the rest": 2}, "shares_within_0.3_eV_of_the_conduction_band_bottom_percent": {"Pd 4d": 77, "F 2p": 16, "Zr 4d": 2, "the rest": 4}, "shares_of_the_highest_filled_state_percent": {"Ag 4d": 83, "F 2p": 14, "Zr 4d": 1, "Pd 4d": 1, "the rest": 2}, "shares_of_the_lowest_empty_state_percent": {"Pd 4d": 78, "F 2p": 15, "Zr 4d": 3, "the rest": 5}}, "structure": {"cell": {"a": 9.469, "b": 6.992, "c": 7.842, "beta": 116.38}, "sites": [["Ag", "2a", 0, 0, 0], ["Pd", "2c", 0, 0, 0.5], ["Zr", "4i", 0.4933, 0, 0.7638], ["F", "2d", 0, 0.5, 0.5], ["F", "4g", 0, 0.3362, 0], ["F", "4i", 0.2556, 0, 0.6534], ["F", "4i", 0.2764, 0, 0.1071], ["F", "8j", 0.0168, 0.2151, 0.3079]], "relaxed_in": "r²SCAN", "starting_structure": "a measured one from the Crystallography Open Database"}, "ground_state": {"method": "r²SCAN", "program": "our DFT code", "energy_above_hull_meV_per_atom": 21, "magnetic_order": "antiferromagnetic"}, "notes_on_the_results": {"notes": ["The remaining notes are on the crystal's structure and ground state.", "Without a U, the gap in r²SCAN of a compound with moments on an open d shell can be several times too narrow."]}, "run_times": {"this_property": ["Our DFT code, r²SCAN single point with density of states (30 atoms, 60 k-points, 528-point k-mesh for the density of states, spin-polarised): 3.5 min on 16 vCPUs (AMD EPYC)."]}}